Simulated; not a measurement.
{"formula": "Y2FeIr4P3", "space_group": "P-4m2", "property": "magnetic moments under pressure", "method": {"name": "r²SCAN, from cells of slightly less and more volume with the shape and atoms relaxed, at 0 K", "program": "dft", "known_error": "In our tests of r²SCAN on three strongly magnetic metals, the net moment's fall with pressure was within 12% of the measured one in two of them, but three times too small in YFe₂, and in 29 crystals whose d ln m/d ln V was 1 or more, another meta-GGA found no magnetic order in half, and typically differed by a factor of two in the rest."}, "notes": ["The values leave out spin–orbit coupling.", "The remaining notes are on the crystal's structure and ground state.", "r²SCAN puts the magnetic metals Cr, Fe and Co too low in energy beside many of their compounds, so one that has been made can seem unstable, most of all where that element is among its competing phases.", "r²SCAN can give a metal moments that are too large, or that the real one lacks, and can choose the wrong order."], "caution": "The crystal's structure or ground state is in some doubt; see the notes after the results.", "structure": {"cell": {"a": 4.032, "c": 9.87}, "sites": [["Y", "2g", 0, 0.5, 0.2478], ["Fe", "1a", 0, 0, 0], ["Ir", "1c", 0.5, 0.5, 0.5], ["Ir", "1d", 0, 0, 0.5], ["Ir", "2g", 0, 0.5, 0.8674], ["P", "1b", 0.5, 0.5, 0], ["P", "2g", 0, 0.5, 0.638]], "relaxed_in": "r²SCAN", "starting_structure": "a calculated one from the Alexandria database"}, "values": {"log_moment_slope_with_log_volume": 0.96, "hydrostatic_bulk_modulus_GPa": 203}, "ground_state": {"method": "r²SCAN", "program": "dft", "energy_above_hull_meV_per_atom": 35, "magnetic_order": "antiferromagnetic", "kind_of_order_is_decided_in_this_method": false}, "notes_on_the_results": {"notes": ["With 2% less and more volume (steps of 0.02 in ln V), and the shape and atoms relaxed, in the same magnetic order, the pressure changes by +4.24 and −3.86 GPa, which is a bulk modulus of 203 GPa. Each 1% of volume changes a by 0.35% and c by 0.31%.", "The integral of the spin density's size, which is 0.37 μB per atom, changes by −1.93% when squeezed and by +1.90% when stretched, so d ln m/d ln V is 0.96.", "The remaining notes are on the crystal's structure and ground state.", "The magnetic order is undecided, since the lowest states are too close to rank with confidence."]}, "run_times": {"this_property": ["r²SCAN relaxation in a fixed cell, 5 runs (20 atoms, 288 k-points, spin-polarised): from 58 s (2 steps) to 1.8 min (4 steps) on 16 vCPUs (AMD EPYC), summing to 6.6 min."]}}